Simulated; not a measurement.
{"formula": "CuGa0.5Rh0.5O2", "space_group": "R-3m", "property": "random alloy", "of": {"alloy": "CuGa1-xRhxO2", "x": 0.5}, "method": {"name": "r²SCAN on a special quasirandom cell of 120 atoms, at 0 K and without the entropy of mixing; the gap is HSE06's without spin–orbit coupling, self-consistent on one k-point, plus what a dense mesh adds in the end members, and with degenerate band edges averaged", "program": "The DFT code, and icet 4.0 for the arrangement", "known_error": "In our tests on seven alloys with a gap and no moments, whose interaction parameters were between 0 and 0.25 eV, those lay 0.03 eV from measured or fitted values on average, usually above."}, "notes": ["The distances are means over each shared site's 6 nearest atoms.", "The formation energy is relative to fcc Cu, α-Ga, fcc Rh and O₂ molecules.", "r²SCAN binds monovalent Cu in oxides too weakly against divalent Cu and the metal, by about 0.1 eV for each Cu atom in our test against measurement. So it makes Cu₂O unstable against CuO and Cu, though the real one is stable."], "values": {"band_gap_eV": null, "end_members_gaps_in_this_structure_eV": {"CuGaO2": 2.44, "CuRhO2": 2.25}, "mixing_energy_meV_per_atom": -9.9, "interaction_parameter_eV_per_shared_site": -0.159, "formation_energy_eV_per_atom": -1.165, "density_g_per_cm3": 6.68, "volume_Å3_per_atom": 11.3, "volume_above_vegards_law_percent": 0.1, "mean_nearest_neighbour_distances_Å": {"Ga–O": 1.99, "Rh–O": 2.05}}, "structure": {"cell": {"a": 3.028, "c": 17.067}, "sites": [["Cu", "3a", 0, 0, 0], [{"Ga": 0.5, "Rh": 0.5}, "3b", 0, 0, 0.5], ["O", "6c", 0, 0, 0.1076]], "relaxed_in": "r²SCAN", "starting_structure": "one between the relaxed CuGaO2 and CuRhO2, both begun in the structure of CuGaO2, which is a calculated one from the Materials Project"}, "ground_state": {"method": "r²SCAN", "program": "dft", "energy_above_hull_meV_per_atom": 0}, "notes_on_the_results": {"notes": ["Its gap in HSE06 has no value. Taken as they stand, this cell's levels give 2.85 eV, but that is 0.5 eV above the line between the end members' gaps, and so small a cell probably lacks the clusters that would narrow it.", "The structure is the supercell's average, in CuGaO2's symmetry, and the atoms lie up to 0.11 Å from its sites. A learned potential took the relaxation's first steps, and DFT finished it."]}, "run_times": {"this_property": ["The learned potential PET-MAD, first guess at the structure, which DFT may not use, 2 runs (4 atoms): 8 to 10 s each on 4 vCPUs (AMD EPYC).", "r²SCAN single point, 2 runs (4 atoms): 4 s (256 k-points, spin-polarised) and 4 s (1,323 k-points) on 4 vCPUs (AMD EPYC).", "r²SCAN relaxation (4 atoms, 256 k-points, 5 steps): 4 s on 4 vCPUs (AMD EPYC).", "r²SCAN single point with band energies, 2 runs (4 atoms, 256 k-points): 3 s (bands at 25 k-points) and 4 s (bands at 155 k-points) on 4 vCPUs (AMD EPYC).", "r²SCAN single point, 7 runs: from 5 s (4 atoms, 200 k-points, light settings) to 12 s (4 atoms, 256 k-points, spin-polarised) on 4 vCPUs (Intel Xeon), summing to 57 s.", "r²SCAN relaxation (4 atoms, 256 k-points, 4 steps): 7 s on 4 vCPUs (Intel Xeon).", "r²SCAN relaxation (120 atoms, 2×2×2 k-mesh, 4 steps): 2.3 min on 16 vCPUs (Intel Xeon).", "r²SCAN single point with band energies, 5 runs (4 atoms): from 5 s (30 k-points, bands at 7 k-points) to 10 s (256 k-points, bands at 152 k-points) on 4 vCPUs (Intel Xeon), summing to 36 s.", "r²SCAN single point with band energies (120 atoms, 1 k-point, bands at 25 k-points): 5.0 min on 16 vCPUs (Intel Xeon).", "The learned potential PET-MAD, relaxations of the shaken end members, with the choice of their supercell (120 atoms): 90 s on 4 vCPUs (AMD EPYC).", "HSE06 single point with band energies, 4 runs (4 atoms, bands at 7 k-points): from 10 s (30 k-points) to 26 s (432 k-points) on 16 vCPUs (Intel Xeon), summing to 75 s.", "icet and the learned potential PET-MAD, search for a special quasirandom structure, and its relaxation to start DFT from (120 atoms): 45 s on 4 vCPUs (AMD EPYC).", "r²SCAN+SOC single point with band energies, 2 runs (4 atoms, 30 k-points, bands at 7 k-points): 9 to 12 s each on 4 vCPUs (Intel Xeon).", "HSE06 single point with unfolded bands (120 atoms, 1 k-point, bands at 6 k-points): 1.8 h on 16 vCPUs (Intel Xeon).", "Together these used 31 vCPU-hours.", "Its runs, timed or not, include those on its pure end members."]}}